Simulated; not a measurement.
{"reaction": "GeMe2(NH2)2 → GeMe2(NH2) + NH2", "what": "Loss of NH2 from diaminodimethylgermane as a radical, in the gas", "ligands": {"Me": "methyl", "NH2": "amido"}, "about": "Each species is calculated as one uncharged molecule in vacuum, in its lowest form found, whatever its form in a real solid, liquid or vapour. Molecules are chosen to fill series, and some have never been made.", "series": ["Loss of NH2 from MMe2(NH2)2 as a radical, in the gas", "Loss of X from GeMe2X2 as a radical, in the gas", "Loss of NH2 from Ge(NH2)2Z2 as a radical, in the gas", "Loss of NH2 from Ge(NH2)ₙMe₄₋ₙ as a radical, in the gas"], "method": {"program": "The DFT code, in Gaussian basis sets, with all electrons and scalar relativity (X2C).", "structures": "Shapes, conformers and spins were searched with the learned potential OrbMol-v2. The lowest few of each spin were then relaxed in PBE0-D3(BJ), which also gave the harmonic vibrations. That used x2c-TZVPPall on C and H, and the energies' basis on other atoms.", "energies": "Single points on those structures, each with a search for lower electronic states, in x2c-TZVPPall (quadruple zeta from K on) with added diffuse functions, and with no counterpoise correction. Open shells are unrestricted, and so is a singlet where that lowers it. Each species has the spin that is lowest in ωB97M-V, which is the main method. ωB97M(2) is a double hybrid.", "CCSD(T)": "On restricted Hartree–Fock orbitals, in x2c-TZVPPall, plus MP2's change on going to x2c-QZVPPall with added diffuse functions. Hf to Hg instead have cc-pwCVTZ-PP and cc-pwCVQZ-PP, with core potentials. The valence is correlated, with any shells just under it, and the rest is frozen. It isn't extrapolated to a complete basis.", "thermal_terms": "An ideal gas at 1 bar, of rigid rotors with PBE0-D3(BJ)'s unscaled harmonic vibrations. The entropy of modes under about 100 cm⁻¹ is damped by Grimme's formula. Only one conformer counts, so entropies and free energies of floppy molecules are rough. All the methods share these terms, and the spin–orbit shift.", "charges_and_bond_orders": "Intrinsic charges and spin populations come from the DFT code's own form of intrinsic atomic orbitals, and bond orders are Wiberg–Mayer indices in similar orbitals.", "spin_orbit_coupling": "Only degenerate radicals' first-order lowering is counted, from their PBE0 orbitals, or for a free atom from the DFT code's built-in PBE atom."}, "check_against_measurements": "This reaction counts as unchecked, as the check had too few cases like it. On 36 measured main-group bond enthalpies (nearly all to H, halogens or alkyls, and none of them to Ga or In), ωB97M-V is off by a mean of 10 kJ/mol (3.1%), and passes the marks that were set beforehand.", "check_of_the_search": "Of 139 random reactions that were searched again, with 2.5 times the effort and other random starts, 0 of 263 species and 2 of 32 saddles came out over 4 kJ/mol lower. The largest fall in a barrier was 41 kJ/mol (13%). The reaction enthalpies moved by a mean of 0.1 kJ/mol (0.04%). That leaves out 1 whose repeat hadn't ended.", "products_less_reactants": {"enthalpy_at_298_K_kJ_per_mol": {"ωB97M-V": 364.2, "PBE0-D3(BJ)": 352.1, "r²SCAN-D4": 339.5, "ωB97M(2)": 373.2, "CCSD(T)": 369.0}, "agreement": "The 5 values agree on its sign. They span 34 kJ/mol, or 9% of ωB97M-V's.", "its_parts_kJ_per_mol": {"ωB97M-V electronic energy": 379.5, "spin–orbit shift": 0.0, "PBE0-D3(BJ) zero-point energy": -19.8, "heating to 298 K": 4.5}, "PBE0-D3(BJ)_entropy_at_298_K_J_per_mol_K": 168, "ωB97M-V_Gibbs_energy_at_1_bar_kJ_per_mol": {"298 K": 314, "500 K": 280, "700 K": 246}, "D3(BJ)_dispersion's_part_of_PBE0's_value_kJ_per_mol": 6.3}, "the_broken_bond_in_PBE0-D3(BJ)": {"ligand": "NH2", "distances_Å": {"Ge–N": 1.848}, "bond_order": 0.85, "relaxed_force_constant_N_per_m": 298, "ligand's_intrinsic_charge_e": -0.36, "ligand's_Bader_charge_e": -0.57, "electronic_energy_to_part_the_unrelaxed_fragments_kJ_per_mol": 371, "their_relaxation_afterwards_kJ_per_mol": {"the rest": -2, "the ligand": -2}}, "ceilings_on_the_rate": {"method": "A rough ceiling, as no path was searched: the equilibrium constant, times the rate at which the two products would rejoin if every collision of hard spheres 5 Å across did so, and at most kT/h. A barrier to rejoining, a change of spin or the need to line up makes the real rate lower, perhaps by powers of ten. It's the forward rate alone, in the high-pressure limit, so a small molecule at a reactor's pressure can be far slower, and a surface far faster. The rates aren't checked against measurements, and an error of 10 kJ/mol changes one 8-fold at 300 °C. The methods share their entropies, whose error can be tenfold too, and isn't in the spread.", "200 °C": {"log10_of_the_rate_per_s": {"ωB97M-V": -21.4, "PBE0-D3(BJ)": -20.1, "r²SCAN-D4": -18.7, "ωB97M(2)": -22.4, "CCSD(T)": -21.9}, "spread_across_methods_in_powers_of_ten": 3.7, "in_ωB97M-V": {"set_by": "the products' parting", "ΔH_kJ_per_mol": 364, "log10_of_the_prefactor_of_exp(−ΔH/RT)_per_s": 18.7}}, "300 °C": {"log10_of_the_rate_per_s": {"ωB97M-V": -14.4, "PBE0-D3(BJ)": -13.3, "r²SCAN-D4": -12.2, "ωB97M(2)": -15.2, "CCSD(T)": -14.9}, "spread_across_methods_in_powers_of_ten": 3.1, "in_ωB97M-V": {"set_by": "the products' parting", "ΔH_kJ_per_mol": 363, "log10_of_the_prefactor_of_exp(−ΔH/RT)_per_s": 18.6}}, "400 °C": {"log10_of_the_rate_per_s": {"ωB97M-V": -9.5, "PBE0-D3(BJ)": -8.6, "r²SCAN-D4": -7.6, "ωB97M(2)": -10.2, "CCSD(T)": -9.9}, "spread_across_methods_in_powers_of_ten": 2.6, "in_ωB97M-V": {"set_by": "the products' parting", "ΔH_kJ_per_mol": 362, "log10_of_the_prefactor_of_exp(−ΔH/RT)_per_s": 18.5}}}, "species": [{"species": "GeMe2(NH2)2", "name": "diaminodimethylgermane", "formula": "C2H10GeN2", "spin": "singlet", "starts_relaxed": {"by the learned potential": 32, "by DFT, until clearly higher": 3}, "in_PBE0-D3(BJ)": {"bonds_to_the_centre": [{"ligand": "Me", "count": 2, "distances_Å": {"Ge–C": 1.936}, "bond_order": 0.9, "relaxed_force_constant_N_per_m": 272, "ligand's_intrinsic_charge_e": -0.25}, {"ligand": "NH2", "count": 2, "distances_Å": {"Ge–N": 1.848}, "bond_order": 0.85, "relaxed_force_constant_N_per_m": 298, "ligand's_intrinsic_charge_e": -0.36}], "angles_degrees": {"C–Ge–C": [115], "C–Ge–N": [106], "N–Ge–N": [117]}, "centre's_charge_e": {"intrinsic": 1.22, "Bader": 1.91}, "dipole_moment_D": 1.11, "highest_filled_level_eV": -6.66, "orbital_gap_eV": 6.23, "zero_point_energy_kJ_per_mol": 328.1, "entropy_at_298_K_J_per_mol_K": 384, "strongest_harmonic_infrared_bands_[cm⁻¹,km/mol]": [[240, 65], [531, 324], [675, 75], [824, 55], [1579, 56]], "atoms_Å": "Ge 0.000 0.000 0.000; C -0.145 0.618 -1.829; H -0.444 -0.203 -2.480; H 0.814 1.004 -2.179; H -0.882 1.418 -1.897; C -1.627 -0.718 0.765; H -2.406 0.043 0.768; H -1.964 -1.577 0.187; H -1.455 -1.040 1.794; N 0.438 1.482 1.013; H 1.271 1.967 0.708; H 0.531 1.300 2.003; N 1.219 -1.389 -0.019; H 1.378 -1.818 0.882; H 2.119 -1.149 -0.411"}}, {"species": "GeMe2(NH2)", "name": "amidodimethylgermanium", "formula": "C2H8GeN", "spin": "doublet", "⟨S²⟩_in_ωB97M-V": 0.753, "starts_relaxed": {"by the learned potential": 24, "by DFT, until clearly higher": 1}, "in_PBE0-D3(BJ)": {"bonds_to_the_centre": [{"ligand": "Me", "count": 2, "distances_Å": {"Ge–C": 1.962}, "bond_order": 0.93, "relaxed_force_constant_N_per_m": 234, "ligand's_intrinsic_charge_e": -0.24}, {"ligand": "NH2", "count": 1, "distances_Å": {"Ge–N": 1.85}, "bond_order": 1.01, "relaxed_force_constant_N_per_m": 298, "ligand's_intrinsic_charge_e": -0.3}], "angles_degrees": {"C–Ge–C": [111], "C–Ge–N": [105]}, "centre's_charge_e": {"intrinsic": 0.77, "Bader": 1.24}, "centre's_intrinsic_spin_population": 0.7, "dipole_moment_D": 0.34, "highest_filled_level_eV": -5.02, "orbital_gap_eV": 3.1, "zero_point_energy_kJ_per_mol": 257.9, "entropy_at_298_K_J_per_mol_K": 357, "strongest_harmonic_infrared_bands_[cm⁻¹,km/mol]": [[565, 152], [665, 36], [794, 33], [836, 33], [1577, 32]], "atoms_Å": "Ge 0.000 0.000 0.000; C 0.532 -0.248 1.872; H 0.731 0.729 2.317; H -0.267 -0.740 2.427; H 1.431 -0.860 1.938; C -1.524 1.228 -0.139; H -1.271 2.166 0.361; H -1.758 1.434 -1.183; H -2.403 0.793 0.336; N 1.414 0.888 -0.795; H 1.263 1.161 -1.756; H 2.305 0.414 -0.737"}}, {"species": "NH2", "name": "aminyl radical", "formula": "H2N", "smiles": "[NH2]", "spin": "doublet", "⟨S²⟩_in_ωB97M-V": 0.753}], "run_times": ["search over shapes, conformers and spins, with the learned potential OrbMol-v2, 3 runs (3 to 15 atoms): 13 to 121 s each on 4 vCPUs (AMD EPYC).", "PBE0-D3(BJ) relaxations and vibrations, in the DFT code, 3 runs (3 to 15 atoms): 11 to 286 s each on 4 vCPUs (AMD EPYC).", "single points in four functionals, with PBE0's charges and bond orders, in the DFT code, 3 runs (3 to 15 atoms): 13 to 106 s each on 4 vCPUs (AMD EPYC).", "CCSD(T) in a triple-zeta basis, and MP2 in a quadruple-zeta one, in the DFT code, 2 runs (12 to 15 atoms): 80 to 108 s each on 16 vCPUs (AMD EPYC).", "CCSD(T) in a triple-zeta basis, and MP2 in a quadruple-zeta one, in the DFT code (3 atoms): 6 s on 4 vCPUs (AMD EPYC).", "PBE0-D3(BJ) single points of the two unrelaxed fragments, in the DFT code (12 atoms): 9 s on 4 vCPUs (AMD EPYC)."]}